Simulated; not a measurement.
{"formula": "EuAuGe", "space_group": "Imm2", "property": "magnetic moments under pressure", "method": {"name": "r²SCAN, from cells of slightly less and more volume with the shape and atoms relaxed, at 0 K", "program": "dft", "known_error": "In our tests of r²SCAN on three strongly magnetic metals, the net moment's fall with pressure was within 12% of the measured one in two of them, but three times too small in YFe₂, and in 29 crystals whose d ln m/d ln V was 1 or more, another meta-GGA found no magnetic order in half, and typically differed by a factor of two in the rest."}, "notes": ["The values leave out spin–orbit coupling.", "The remaining notes are on the crystal's structure and ground state.", "r²SCAN puts Eu's filled 4f levels too high, which narrows the gap of a compound of divalent Eu or closes it, and its volume can be 5% too small.", "r²SCAN can choose the wrong magnetic order in a metal."], "structure": {"cell": {"a": 4.59, "b": 7.388, "c": 7.875}, "sites": [["Eu", "2a", 0, 0, 0], ["Eu", "2b", 0, 0.5, 0.0732], ["Au", "4d", 0, 0.2177, 0.371], ["Ge", "4d", 0, 0.3116, 0.7026]], "relaxed_in": "r²SCAN", "starting_structure": "a measured one from the Crystallography Open Database"}, "values": {"log_moment_slope_with_log_volume": 0.0, "hydrostatic_bulk_modulus_GPa": 69.9}, "ground_state": {"method": "r²SCAN", "program": "dft", "energy_above_hull_meV_per_atom": 0, "magnetic_order": "ferromagnetic"}, "notes_on_the_results": {"notes": ["With 2% less and more volume (steps of 0.02 in ln V), and the shape and atoms relaxed, in the same magnetic order, the pressure changes by +1.48 and −1.32 GPa, which is a bulk modulus of 69.9 GPa. Each 1% of volume changes a by 0.23%, b by 0.52% and c by 0.25%.", "The integral of the spin density's size, which is 2.40 μB per atom, changes by −0.01% when squeezed and by 0.00% when stretched, so d ln m/d ln V is 0.00. The net moment changes by −0.001 and +0.001 μB per formula unit.", "The remaining notes are on the crystal's structure and ground state.", "Spin–orbit coupling takes the ground state's density of states at the Fermi level from 0.45 to 0.58 per eV per atom."]}, "run_times": {"this_property": ["r²SCAN relaxation in a fixed cell, 6 runs (6 atoms, 720 k-points, spin-polarised): from 36 s to 58 s (both of those: 3 steps) on 16 vCPUs (AMD EPYC), summing to 4.6 min."]}}